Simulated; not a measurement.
{"formula": "Tl3YPu2S6", "space_group": "C2/m", "property": "magnetic ground state among collinear orders", "method": {"name": "r²SCAN+rVV10", "program": "dft", "known_error": "On compounds of Ce, Yb and the actinides in our tests, it told rightly whether a magnet has a net moment or is an antiferromagnet in 29 of 41, and gave moments to 30 of 43 that have no magnetic order."}, "notes": ["The moments are spins alone, and a site's is that within a sphere whose radius is about 0.4 of its atom's shortest bond.", "A label such as S1 counts that element's sites, in the structure's order.", "The values with spin–orbit coupling rest on a further run, with no atom moved and the spins started along c. All the others leave it out. A small change in an actinide's spin doesn't show that the coupling matters little.", "A partly filled 5f shell has several states in r²SCAN, and a calculation can end in one that is up to 0.1 eV per atom above the lowest, with another gap and another ranking of the magnetic orders.", "The moments on plutonium are the spins alone, without the orbital moment, which opposes the spin and is usually as large or larger. The real moments on plutonium, and their order, may be quite different, or they may vanish. With five 5f electrons plutonium's real moment is about 1 μB at most, and with six it is zero, so a larger spin here doesn't mean a larger real moment.", "r²SCAN puts the filled 5f levels of plutonium too high and the empty ones too low, so the real gap may be much wider than r²SCAN's.", "With spin–orbit coupling a gap in r²SCAN+rVV10 is usually too narrow, so it needn't be nearer the real one than the gap without."], "caution": "Some of these results are doubtful; see the notes after them.", "values": {"magnetic_order": "antiferromagnetic", "kind_of_order_is_decided_in_this_method": true, "net_moment_μB_per_formula_unit": 0.0, "site_moments_μB": {"Pu": [4.72, -4.72], "S1": [0.04, -0.04], "S2": [0.04, -0.04, 0.0]}, "with_spin_orbit": {"sizes_of_spin_moments_μB": {"Pu": 4.53}}, "without_it_on_the_same_k_points": {"sizes_of_spin_moments_μB": {"Pu": 4.72}}}, "structure": {"cell": {"a": 7.055, "b": 12.207, "c": 7.758, "beta": 107.59}, "sites": [["Tl", "2a", 0, 0, 0], ["Tl", "4g", 0, 0.3325, 0], ["Y", "2d", 0, 0.5, 0.5], ["Pu", "4h", 0, 0.1666, 0.5], ["S", "4i", 0.239, 0, 0.702], ["S", "8j", 0.2313, 0.3358, 0.7009]], "relaxed_in": "r²SCAN+rVV10", "starting_structure": "a calculated one from the Alexandria database"}, "ground_state": {"method": "r²SCAN+rVV10", "program": "dft", "energy_above_hull_meV_per_atom": 0}, "notes_on_the_results": {"notes": ["By their coarse meshes of k-points, the list's energies can be several meV off.", "Spins are opposed in 1/3 of the Pu–Pu pairs at 4.07 Å.", "This is the lowest state found from 11 collinear starts. The list's distances and energies, per Pu, are from rougher runs with fewer k-points, on the structure relaxed from parallel spins. With the two compared states relaxed and with the full k-points, this state lies 7.4 meV per Pu below parallel spins. The list leaves out further states, from +2.1 up.", "In its magnetic order, a distortion shifts atoms by up to 0.02 Å, which is averaged out in the structure that is given.", "The ground state's band edges weren't searched for again with spin–orbit coupling, so its gap with that may be too wide."]}}